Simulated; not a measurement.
{"formula": "K2Mg2AsP", "space_group": "P4mm", "property": "point defect", "of": {"defect": "P vacancy"}, "method": {"name": "r²SCAN+rVV10 supercell at one k-point, searched from several starting structures in PBEsol, corrected for its size, and set against HSE06's band edges", "program": "VASP 6.6.1, with our DFT code for the band edges and the permittivity, and pydefect 0.10.1 for the correction", "known_error": "Seven anion vacancies' levels were 0.6 eV from measured ones on average; formation energies were 0.5 eV off for Schottky and Frenkel pairs, nearly all in halides, and a like calculation of neutral oxygen vacancies was 0.8 eV off."}, "notes": ["Charges from +3 to −3 were calculated, in a supercell of 48 atoms whose images lie 11.8 Å apart. There, at one mean-value k-point, away from Γ, VASP relaxed 19 defect structures with PBEsol, and then, with r²SCAN+rVV10, the best at each charge that the defect held. A relaxation stops, often at its first step in the second functional, once it is predicted to gain under 4 meV more in the first or 8 meV in the second, and that gain is counted. One that runs out of steps may have up to 50 meV left. The size correction (after Kumagai and Oba) uses a static permittivity of 8.2 to 11.2 by axis.", "The remaining notes are on the crystal's structure and ground state.", "The gap in r²SCAN+rVV10 is typically 20 to 30% too narrow, by our tests."], "caution": "Some of these results are doubtful; see the notes after them.", "values": {"host_band_gap_eV": 2.27, "stable_charges": [2, 1, 0], "transition_levels": [{"charges": "+2/+1", "above_valence_band_eV": 0.5, "below_conduction_band_eV": 1.77}, {"charges": "+1/0", "above_valence_band_eV": 1.94, "below_conduction_band_eV": 0.33}], "formation_energy_with_fermi_level_at_valence_band_top_eV": {"+3": -0.38, "+2": -0.59, "+1": -0.1, "0": 1.85, "-1": 4.38, "-2": 7.15}, "formation_energy_with_fermi_level_in_mid_gap_eV": 1.04, "growth_for_these_energies": {"favours_the_defect": "most", "chemical_potentials_from_elements_at_0_K_eV": {"P": -2.45}, "in_equilibrium_with": ["elemental K", "elemental Mg", "solid KMgP from the Materials Project"]}, "opposite_growth": {"chemical_potentials_from_elements_at_0_K_eV": {"P": -0.27}, "in_equilibrium_with": ["solid KMgP from the Materials Project", "solid K₃P₇ (structure by analogy)", "solid Mg₃P₂ from the Materials Project"], "adds_to_formation_energy_eV": 2.17}, "unpaired_electrons": {"+2": 1, "+1": 0, "0": 1}, "capture_of_a_carrier": {"charge_before": 2, "captures": "electron", "zero_phonon_line_eV": 1.77, "relaxation_energy_eV": 0.36, "mean_phonon_energy_meV": 28, "huang_rhys_factor": 12.8, "classical_barrier_to_nonradiative_capture_eV": 1.36, "emission_peak_if_radiative_eV": 1.41, "emission_width_at_300_K_eV": 0.34}}, "structure": {"cell": {"a": 4.481, "c": 7.607}, "sites": [["K", "1a", 0, 0, 0], ["K", "1b", 0.5, 0.5, 0.2791], ["Mg", "2c", 0.5, 0, 0.645], ["As", "1a", 0, 0, 0.4495], ["P", "1b", 0.5, 0.5, 0.8278]], "relaxed_in": "r²SCAN+rVV10", "starting_structure": "a calculated one from the Open Quantum Materials Database"}, "ground_state": {"method": "r²SCAN+rVV10", "program": "our DFT code", "energy_above_hull_meV_per_atom": 2, "magnetic_order": "none"}, "notes_on_the_results": {"notes": ["Aligned by the mean electrostatic potential, HSE06's valence-band top lies 0.25 eV below r²SCAN+rVV10's, and its conduction-band bottom level with r²SCAN+rVV10's, whose gap is 2.03 eV with the supercell's settings. Unless it is said below, a deep level stays put while those edges move, so its depth changes by that edge's shift.", "No negative state was found to be stable in the gap (though the crossing (0/−1) lies only 0.26 eV inside the conduction band).", "At a charge of +2, with one unpaired electron and 40% of the atoms' spin on four As and one K, its 4 nearest Mg (at first 2.64 Å away) move about 0.2 Å outwards. At a charge of +1, its 4 nearest Mg (at first 2.64 Å away) move about 0.05 Å outwards. At a charge of 0, with one unpaired electron and 58% of the atoms' spin on three K and four Mg, its 4 nearest Mg (at first 2.64 Å away) move by under 0.05 Å on average.", "These energies put the crystal 2 meV per atom above its competing phases of other formulas, which is within the functional's error, so it is taken as level with them, which narrows the chemical potentials' range or fixes them.", "At a charge of +2 the defect can capture an electron from the conduction-band bottom, which frees 1.77 eV. The atoms then move, by 1.7 amu^½ Å in mass-weighted distance, and give 0.36 eV to phonons, so the emission peaks at 1.41 eV. Of that relaxation, 0.16 eV is the correction for the cell's size, mostly for the ions' polarisation beyond it. The motion and its forces are only those within the cell. By the forces that set off that motion, the phonons' mean energy is 28 meV, and so the Huang–Rhys factor is 13. That makes the band 0.24 eV wide at half its height in the cold, and 0.34 eV at 300 K. The two states' parabolas cross 1.4 eV up, which is the classical barrier to capture without light. Any error in HSE06's gap passes into these energies. Stiff modes rule the phonons' mean energy, so the Huang–Rhys factor is a lower bound. In our tests in GaN, this method's emission peaks were 0.15 to 0.9 eV too low.", "With the Fermi level at the valence-band top, the formation energy is 10.34 eV at a charge of −3. By these runs that charge is never stable, and in a larger cell the defect may not keep it.", "With the Fermi level less than 0.30 eV above the valence-band top its energy is below zero, so it would form until it had pushed the Fermi level back.", "At a charge of −2, where it isn't stable, the last carriers may be the band's own, which only so small a cell holds near the defect."]}, "run_times": {"this_property": ["Our DFT code, r²SCAN single point, 2 runs (6 atoms): 7 s (75 k-points) and 12 s (294 k-points) on 4 vCPUs (Intel Xeon).", "Our DFT code, r²SCAN single point with band energies, 3 runs (6 atoms): from 5 s (128 k-points, bands at 4 k-points) to 18 s (75 k-points, bands at 64 k-points) on 4 vCPUs, summing to 29 s.", "Our DFT code, HSE06 single point with band energies (6 atoms, 75 k-points, bands at 2 k-points): 14 s on 16 vCPUs (AMD EPYC).", "Our DFT code, r²SCAN DFPT Γ-point phonons, permittivity and Born charges with their ground state (6 atoms, 100 k-points, further k-points of its own for the field's response): 39 s on 4 vCPUs (AMD EPYC).", "pydefect, finite-size charge corrections, 27 runs: 2 to 3 s each on 4 vCPUs, summing to 62 s.", "Its runs, timed or not, include those on the perfect crystal, and any on an element, but not those behind its hull of competing phases."]}}